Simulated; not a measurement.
{"formula": "Sr20Ta8O39", "space_group": "P1", "property": "electric field gradients and quadrupole couplings", "method": {"name": "r²SCAN", "program": "dft", "known_error": "In our tests on 74 crystals, 83 quadrupole couplings of various elements lay typically 10% from the measured ones, and within 25% four times in five, though small ones can be far off."}, "notes": ["The gradients are for atoms at rest. Vzz is the tensor's principal value of largest size. A coupling is the size of eQVzz/h, for the isotope's tabulated quadrupole moment Q (Stone, IAEA, INDC(NDS)-0833, 2021). A site's number counts its element's sites in the structure's order.", "Spin–orbit coupling is left out, which can move the gradients at and beside Ta. In our tests it moved some heavy elements' by next to nothing, and Bi's in Bi₂Se₃ by over half."], "caution": "Some of these results are doubtful; see the notes after them.", "structure": {"cell": {"a": 5.878, "b": 5.923, "c": 33.305, "alpha": 93.41, "beta": 90.06, "gamma": 119.64}, "sites": [["Sr", "1a", 0, 0, 0], ["Sr", "1a", -0.0397, -0.074, 0.808], ["Sr", "1a", 0.1015, 0.197, 0.236], ["Sr", "1a", 0.1364, 0.2246, 0.3411], ["Sr", "1a", 0.1957, 0.3756, 0.4499], ["Sr", "1a", 0.2103, 0.4154, 0.6468], ["Sr", "1a", 0.3056, 0.5806, 0.757], ["Sr", "1a", 0.31, 0.6119, 0.8674], ["Sr", "1a", 0.3389, 0.6857, 0.0691], ["Sr", "1a", 0.4428, 0.8846, 0.284], ["Sr", "1a", 0.4484, 0.8537, 0.1791], ["Sr", "1a", 0.5263, 0.0492, 0.5239], ["Sr", "1a", 0.5638, 0.0805, 0.6289], ["Sr", "1a", 0.6189, 0.2435, 0.7384], ["Sr", "1a", 0.6548, 0.3077, 0.9417], ["Sr", "1a", 0.6913, 0.3488, 0.0515], ["Sr", "1a", 0.7605, 0.5188, 0.1614], ["Sr", "1a", 0.786, 0.5579, 0.3581], ["Sr", "1a", 0.8734, 0.7376, 0.572], ["Sr", "1a", 0.8793, 0.7094, 0.467], ["Ta", "1a", -0.0155, -0.042, 0.904], ["Ta", "1a", 0.1286, 0.1046, 0.116], ["Ta", "1a", 0.2028, 0.3926, 0.5482], ["Ta", "1a", 0.3288, 0.6521, 0.9714], ["Ta", "1a", 0.5683, -0.0329, 0.404], ["Ta", "1a", 0.6352, 0.2698, 0.8366], ["Ta", "1a", 0.7759, 0.5416, 0.2599], ["Ta", "1a", 0.9928, 0.8297, 0.692], ["O", "1a", 0.0086, 0.1892, 0.0698], ["O", "1a", 0.0249, 0.5754, 0.0048], ["O", "1a", 0.085, 0.7502, 0.2259], ["O", "1a", 0.1022, 0.6006, 0.5158], ["O", "1a", 0.2043, 0.8499, 0.9371], ["O", "1a", 0.1125, 0.3071, 0.9373], ["O", "1a", 0.2064, 0.2029, 0.7105], ["O", "1a", 0.3031, 0.1828, 0.5821], ["O", "1a", 0.3263, 0.8314, 0.6916], ["O", "1a", 0.3155, 0.1554, 0.872], ["O", "1a", 0.3699, 0.893, 0.4505], ["O", "1a", 0.3493, 0.4811, 0.1319], ["O", "1a", 0.4151, 0.5904, 0.3884], ["O", "1a", 0.435, 0.709, 0.583], ["O", "1a", 0.4443, 0.0417, 0.3575], ["O", "1a", 0.4084, 0.9574, 0.8], ["O", "1a", 0.5179, 0.4731, 0.8071], ["O", "1a", 0.4681, 0.3348, 0.2923], ["O", "1a", 0.4597, 0.1014, 0.1161], ["O", "1a", 0.5016, 0.4643, 0.5113], ["O", "1a", 0.5449, -0.0257, 0.0061], ["O", "1a", 0.4408, 0.4594, 0.006], ["O", "1a", 0.5468, 0.6081, 0.2241], ["O", "1a", 0.6536, 0.7614, 0.9367], ["O", "1a", 0.6906, 0.2244, 0.2251], ["O", "1a", 0.7919, 0.3435, 0.4197], ["O", "1a", 0.7856, 0.7468, 0.7379], ["O", "1a", 0.8362, 0.4528, 0.6762], ["O", "1a", 0.7667, 0.0687, 0.8697], ["O", "1a", 0.8583, 0.6083, 0.8715], ["O", "1a", 0.8567, 0.8591, 0.2955], ["O", "1a", 0.884, 0.9155, 0.6452], ["O", "1a", 0.9077, 0.3265, 0.5839], ["O", "1a", 0.9025, -0.0334, 0.404], ["O", "1a", 0.9311, 0.3521, 0.8], ["O", "1a", 0.9338, 0.0209, 0.1628], ["O", "1a", 0.9661, 0.0758, 0.5124], ["O", "1a", 0.9686, 0.7305, 0.098], ["O", "1a", 1.0035, 0.47, 0.2967]], "relaxed_in": "r²SCAN", "starting_structure": "a calculated one from the Materials Project"}, "values": {"sites": {"Sr1": {"Vzz_1e21_V_per_m2": -5.28, "asymmetry": 0.38, "isotope": "87Sr", "quadrupole_coupling_size_MHz": 38.9, "highest_NQR_line_MHz": 6.41}, "Sr2": {"Vzz_1e21_V_per_m2": 3.7, "asymmetry": 0.83, "isotope": "87Sr", "quadrupole_coupling_size_MHz": 27.3, "highest_NQR_line_MHz": 4.28}, "Sr3": {"Vzz_1e21_V_per_m2": -4.76, "asymmetry": 0.89, "isotope": "87Sr", "quadrupole_coupling_size_MHz": 35.1, "highest_NQR_line_MHz": 5.46}, "Sr4": {"Vzz_1e21_V_per_m2": 8.24, "asymmetry": 0.97, "isotope": "87Sr", "quadrupole_coupling_size_MHz": 60.8, "highest_NQR_line_MHz": 9.32}, "Sr5": {"Vzz_1e21_V_per_m2": -9.99, "asymmetry": 0.59, "isotope": "87Sr", "quadrupole_coupling_size_MHz": 73.7, "highest_NQR_line_MHz": 11.9}, "Sr6": {"Vzz_1e21_V_per_m2": -8.53, "asymmetry": 0.82, "isotope": "87Sr", "quadrupole_coupling_size_MHz": 62.9, "highest_NQR_line_MHz": 9.9}, "Sr7": {"Vzz_1e21_V_per_m2": -8.1, "asymmetry": 0.96, "isotope": "87Sr", "quadrupole_coupling_size_MHz": 59.8, "highest_NQR_line_MHz": 9.17}, "Sr8": {"Vzz_1e21_V_per_m2": -3.48, "asymmetry": 0.44, "isotope": "87Sr", "quadrupole_coupling_size_MHz": 25.7, "highest_NQR_line_MHz": 4.22}, "Sr9": {"Vzz_1e21_V_per_m2": -8.96, "asymmetry": 0.79, "isotope": "87Sr", "quadrupole_coupling_size_MHz": 66.1, "highest_NQR_line_MHz": 10.4}, "Sr10": {"Vzz_1e21_V_per_m2": 2.42, "asymmetry": 0.3, "isotope": "87Sr", "quadrupole_coupling_size_MHz": 17.9, "highest_NQR_line_MHz": 2.96}, "Sr11": {"Vzz_1e21_V_per_m2": 7.36, "asymmetry": 0.99, "isotope": "87Sr", "quadrupole_coupling_size_MHz": 54.3, "highest_NQR_line_MHz": 8.29}, "Sr12": {"Vzz_1e21_V_per_m2": 2.44, "asymmetry": 0.28, "isotope": "87Sr", "quadrupole_coupling_size_MHz": 18.0, "highest_NQR_line_MHz": 2.98}, "Sr13": {"Vzz_1e21_V_per_m2": 7.31, "asymmetry": 0.98, "isotope": "87Sr", "quadrupole_coupling_size_MHz": 53.9, "highest_NQR_line_MHz": 8.24}, "Sr14": {"Vzz_1e21_V_per_m2": -9.36, "asymmetry": 0.89, "isotope": "87Sr", "quadrupole_coupling_size_MHz": 69.1, "highest_NQR_line_MHz": 10.7}, "Sr15": {"Vzz_1e21_V_per_m2": -0.81, "asymmetry": 0.48, "isotope": "87Sr", "quadrupole_coupling_size_MHz": 6.0, "highest_NQR_line_MHz": 0.982}, "Sr16": {"Vzz_1e21_V_per_m2": -7.55, "asymmetry": 0.91, "isotope": "87Sr", "quadrupole_coupling_size_MHz": 55.7, "highest_NQR_line_MHz": 8.62}, "Sr17": {"Vzz_1e21_V_per_m2": -8.71, "asymmetry": 0.75, "isotope": "87Sr", "quadrupole_coupling_size_MHz": 64.2, "highest_NQR_line_MHz": 10.2}, "Sr18": {"Vzz_1e21_V_per_m2": -10.0, "asymmetry": 0.58, "isotope": "87Sr", "quadrupole_coupling_size_MHz": 73.9, "highest_NQR_line_MHz": 12.0}, "Sr19": {"Vzz_1e21_V_per_m2": -4.76, "asymmetry": 0.93, "isotope": "87Sr", "quadrupole_coupling_size_MHz": 35.1, "highest_NQR_line_MHz": 5.42}, "Sr20": {"Vzz_1e21_V_per_m2": 8.27, "asymmetry": 0.97, "isotope": "87Sr", "quadrupole_coupling_size_MHz": 61.0, "highest_NQR_line_MHz": 9.34}, "Ta1": {"Vzz_1e21_V_per_m2": null}, "Ta2": {"Vzz_1e21_V_per_m2": -24.1, "asymmetry": 0.51, "isotope": "181Ta", "quadrupole_coupling_size_MHz": 1846, "highest_NQR_line_MHz": 385}, "Ta3": {"Vzz_1e21_V_per_m2": 4.33, "asymmetry": 0.62, "isotope": "181Ta", "quadrupole_coupling_size_MHz": 332, "highest_NQR_line_MHz": 68.2}, "Ta4": {"Vzz_1e21_V_per_m2": null}, "Ta5": {"Vzz_1e21_V_per_m2": -22.8, "asymmetry": 0.27, "isotope": "181Ta", "quadrupole_coupling_size_MHz": 1750, "highest_NQR_line_MHz": 372}, "Ta6": {"Vzz_1e21_V_per_m2": -2.65, "asymmetry": 0.75, "isotope": "181Ta", "quadrupole_coupling_size_MHz": 203, "highest_NQR_line_MHz": 40.9}, "Ta7": {"Vzz_1e21_V_per_m2": 4.11, "asymmetry": 0.59, "isotope": "181Ta", "quadrupole_coupling_size_MHz": 315, "highest_NQR_line_MHz": 65.1}, "Ta8": {"Vzz_1e21_V_per_m2": -23.9, "asymmetry": 0.51, "isotope": "181Ta", "quadrupole_coupling_size_MHz": 1829, "highest_NQR_line_MHz": 381}, "O1": {"Vzz_1e21_V_per_m2": -1.63, "asymmetry": 0.5, "Vzz_axis": "at 78° to its shortest bond (to Ta)", "isotope": "17O", "quadrupole_coupling_size_MHz": 1.01, "highest_NQR_line_MHz": 0.289}, "O2": {"Vzz_1e21_V_per_m2": 0.88, "asymmetry": 0.92, "Vzz_axis": "at 80° to its shortest bond (to Ta)", "isotope": "17O", "quadrupole_coupling_size_MHz": 0.546, "highest_NQR_line_MHz": 0.146}, "O3": {"Vzz_1e21_V_per_m2": 0.75, "asymmetry": 0.13, "Vzz_axis": "at 85° to its shortest bond (to Ta)", "isotope": "17O", "quadrupole_coupling_size_MHz": 0.466, "highest_NQR_line_MHz": 0.139}, "O4": {"Vzz_1e21_V_per_m2": 1.17, "asymmetry": 0.65, "Vzz_axis": "at 76° to its shortest bond (to Ta)", "isotope": "17O", "quadrupole_coupling_size_MHz": 0.725, "highest_NQR_line_MHz": 0.203}, "O5": {"Vzz_1e21_V_per_m2": 1.76, "asymmetry": 0.5, "Vzz_axis": "at 31° to its shortest bond (to Ta)", "isotope": "17O", "quadrupole_coupling_size_MHz": 1.09, "highest_NQR_line_MHz": 0.314}, "O6": {"Vzz_1e21_V_per_m2": 1.58, "asymmetry": 0.22, "Vzz_axis": "at 33° to its shortest bond (to Ta)", "isotope": "17O", "quadrupole_coupling_size_MHz": 0.981, "highest_NQR_line_MHz": 0.291}, "O7": {"Vzz_1e21_V_per_m2": 1.28, "asymmetry": 0.85, "Vzz_axis": "at 79° to its shortest bond (to Ta)", "isotope": "17O", "quadrupole_coupling_size_MHz": 0.792, "highest_NQR_line_MHz": 0.215}, "O8": {"Vzz_1e21_V_per_m2": 0.77, "asymmetry": 0.16, "Vzz_axis": "at 84° to its shortest bond (to Ta)", "isotope": "17O", "quadrupole_coupling_size_MHz": 0.479, "highest_NQR_line_MHz": 0.143}, "O9": {"Vzz_1e21_V_per_m2": -3.71, "asymmetry": 0.11, "Vzz_axis": "at 90° to its shortest bond (to Ta)", "isotope": "17O", "quadrupole_coupling_size_MHz": 2.3, "highest_NQR_line_MHz": 0.687}, "O10": {"Vzz_1e21_V_per_m2": 1.66, "asymmetry": 0.24, "Vzz_axis": "at 29° to its shortest bond (to Ta)", "isotope": "17O", "quadrupole_coupling_size_MHz": 1.03, "highest_NQR_line_MHz": 0.306}, "O11": {"Vzz_1e21_V_per_m2": 1.58, "asymmetry": 0.53, "Vzz_axis": "at 76° to its shortest bond (to Ta)", "isotope": "17O", "quadrupole_coupling_size_MHz": 0.979, "highest_NQR_line_MHz": 0.28}, "O12": {"Vzz_1e21_V_per_m2": 1.02, "asymmetry": 0.82, "Vzz_axis": "at 85° to its shortest bond (to Ta)", "isotope": "17O", "quadrupole_coupling_size_MHz": 0.629, "highest_NQR_line_MHz": 0.171}, "O13": {"Vzz_1e21_V_per_m2": 1.12, "asymmetry": 0.68, "Vzz_axis": "at 81° to its shortest bond (to Ta)", "isotope": "17O", "quadrupole_coupling_size_MHz": 0.693, "highest_NQR_line_MHz": 0.193}, "O14": {"Vzz_1e21_V_per_m2": 1.48, "asymmetry": 0.52, "Vzz_axis": "at 87° to its shortest bond (to Ta)", "isotope": "17O", "quadrupole_coupling_size_MHz": 0.913, "highest_NQR_line_MHz": 0.261}, "O15": {"Vzz_1e21_V_per_m2": 1.56, "asymmetry": 0.54, "Vzz_axis": "at 76° to its shortest bond (to Ta)", "isotope": "17O", "quadrupole_coupling_size_MHz": 0.967, "highest_NQR_line_MHz": 0.276}, "O16": {"Vzz_1e21_V_per_m2": 1.38, "asymmetry": 0.76, "Vzz_axis": "at 63° to its shortest bond (to Ta)", "isotope": "17O", "quadrupole_coupling_size_MHz": 0.854, "highest_NQR_line_MHz": 0.235}, "O17": {"Vzz_1e21_V_per_m2": 0.88, "asymmetry": 0.47, "Vzz_axis": "at 72° to its shortest bond (to Ta)", "isotope": "17O", "quadrupole_coupling_size_MHz": 0.544, "highest_NQR_line_MHz": 0.157}, "O18": {"Vzz_1e21_V_per_m2": 1.16, "asymmetry": 0.66, "Vzz_axis": "at 76° to its shortest bond (to Ta)", "isotope": "17O", "quadrupole_coupling_size_MHz": 0.718, "highest_NQR_line_MHz": 0.201}, "O19": {"Vzz_1e21_V_per_m2": -3.8, "asymmetry": 0.08, "Vzz_axis": "at 90° to its shortest bond (to Ta)", "isotope": "17O", "quadrupole_coupling_size_MHz": 2.35, "highest_NQR_line_MHz": 0.704}, "O20": {"Vzz_1e21_V_per_m2": -0.39, "asymmetry": 0.76, "Vzz_axis": "at 39° to its shortest bond (to Ta)", "isotope": "17O", "quadrupole_coupling_size_MHz": 0.24, "highest_NQR_line_MHz": 0.066}, "O21": {"Vzz_1e21_V_per_m2": 0.91, "asymmetry": 0.88, "Vzz_axis": "at 89° to its shortest bond (to Ta)", "isotope": "17O", "quadrupole_coupling_size_MHz": 0.562, "highest_NQR_line_MHz": 0.152}, "O22": {"Vzz_1e21_V_per_m2": 0.59, "asymmetry": 0.79, "Vzz_axis": "at 76° to its shortest bond (to Ta)", "isotope": "17O", "quadrupole_coupling_size_MHz": 0.368, "highest_NQR_line_MHz": 0.101}, "O23": {"Vzz_1e21_V_per_m2": -0.88, "asymmetry": 0.44, "Vzz_axis": "at 33° to its shortest bond (to Ta)", "isotope": "17O", "quadrupole_coupling_size_MHz": 0.544, "highest_NQR_line_MHz": 0.158}, "O24": {"Vzz_1e21_V_per_m2": 1.57, "asymmetry": 0.27, "Vzz_axis": "at 31° to its shortest bond (to Ta)", "isotope": "17O", "quadrupole_coupling_size_MHz": 0.969, "highest_NQR_line_MHz": 0.287}, "O25": {"Vzz_1e21_V_per_m2": 1.46, "asymmetry": 0.55, "Vzz_axis": "at 87° to its shortest bond (to Ta)", "isotope": "17O", "quadrupole_coupling_size_MHz": 0.901, "highest_NQR_line_MHz": 0.257}, "O26": {"Vzz_1e21_V_per_m2": 1.13, "asymmetry": 0.63, "Vzz_axis": "at 80° to its shortest bond (to Ta)", "isotope": "17O", "quadrupole_coupling_size_MHz": 0.699, "highest_NQR_line_MHz": 0.197}, "O27": {"Vzz_1e21_V_per_m2": 1.7, "asymmetry": 0.89, "Vzz_axis": "at 75° to its shortest bond (to Ta)", "isotope": "17O", "quadrupole_coupling_size_MHz": 1.05, "highest_NQR_line_MHz": 0.283}, "O28": {"Vzz_1e21_V_per_m2": 1.07, "asymmetry": 0.68, "Vzz_axis": "at 86° to its shortest bond (to Ta)", "isotope": "17O", "quadrupole_coupling_size_MHz": 0.664, "highest_NQR_line_MHz": 0.185}, "O29": {"Vzz_1e21_V_per_m2": 1.53, "asymmetry": 0.51, "Vzz_axis": "at 27° to its shortest bond (to Ta)", "isotope": "17O", "quadrupole_coupling_size_MHz": 0.95, "highest_NQR_line_MHz": 0.273}, "O30": {"Vzz_1e21_V_per_m2": 1.71, "asymmetry": 0.72, "Vzz_axis": "at 33° to its shortest bond (to Ta)", "isotope": "17O", "quadrupole_coupling_size_MHz": 1.06, "highest_NQR_line_MHz": 0.293}, "O31": {"Vzz_1e21_V_per_m2": -1.38, "asymmetry": 0.81, "Vzz_axis": "at 32° to its shortest bond (to Ta)", "isotope": "17O", "quadrupole_coupling_size_MHz": 0.854, "highest_NQR_line_MHz": 0.233}, "O32": {"Vzz_1e21_V_per_m2": -1.32, "asymmetry": 0.67, "Vzz_axis": "at 72° to its shortest bond (to Ta)", "isotope": "17O", "quadrupole_coupling_size_MHz": 0.817, "highest_NQR_line_MHz": 0.228}, "O33": {"Vzz_1e21_V_per_m2": -0.86, "asymmetry": 0.5, "Vzz_axis": "at 34° to its shortest bond (to Ta)", "isotope": "17O", "quadrupole_coupling_size_MHz": 0.53, "highest_NQR_line_MHz": 0.152}, "O34": {"Vzz_1e21_V_per_m2": -3.95, "asymmetry": 0.15, "Vzz_axis": "at 90° to its shortest bond (to Ta)", "isotope": "17O", "quadrupole_coupling_size_MHz": 2.45, "highest_NQR_line_MHz": 0.73}, "O35": {"Vzz_1e21_V_per_m2": -0.59, "asymmetry": 0.54, "Vzz_axis": "at 38° to its shortest bond (to Ta)", "isotope": "17O", "quadrupole_coupling_size_MHz": 0.364, "highest_NQR_line_MHz": 0.104}, "O36": {"Vzz_1e21_V_per_m2": -1.35, "asymmetry": 0.69, "Vzz_axis": "at 71° to its shortest bond (to Ta)", "isotope": "17O", "quadrupole_coupling_size_MHz": 0.837, "highest_NQR_line_MHz": 0.233}, "O37": {"Vzz_1e21_V_per_m2": -1.4, "asymmetry": 0.77, "Vzz_axis": "at 33° to its shortest bond (to Ta)", "isotope": "17O", "quadrupole_coupling_size_MHz": 0.865, "highest_NQR_line_MHz": 0.238}, "O38": {"Vzz_1e21_V_per_m2": -1.17, "asymmetry": 0.95, "Vzz_axis": "at 26° to its shortest bond (to Ta)", "isotope": "17O", "quadrupole_coupling_size_MHz": 0.723, "highest_NQR_line_MHz": 0.193}, "O39": {"Vzz_1e21_V_per_m2": -0.43, "asymmetry": 0.69, "Vzz_axis": "at 39° to its shortest bond (to Ta)", "isotope": "17O", "quadrupole_coupling_size_MHz": 0.264, "highest_NQR_line_MHz": 0.074}}}, "ground_state": {"method": "r²SCAN", "program": "dft", "energy_above_hull_meV_per_atom": 27, "magnetic_order": "none", "kind_of_order_is_decided_in_this_method": false}, "notes_on_the_results": {"notes": ["In 10²¹ V/m², Vzz comes out as +4.2 (asymmetry 0.27) at Ta1 and +1.58 (asymmetry 0.46) at Ta4. That isn't given as a value, since it changes much with the k-points.", "At O22, a coarser mesh of k-points changes the gradient by 7%.", "By Löwdin's projections, O19's p orbital along the axis of Vzz holds 1.71 electrons, and the two across it 1.63 each on average; O34's p orbital along the axis of Vzz holds 1.71 electrons, and the two across it 1.63 each on average; O9's p orbital along the axis of Vzz holds 1.71 electrons, and the two across it 1.63 each on average. These counts move charge from anions to cations, so they compare only between sites with like neighbours, and to about 0.03 electron. In our tests an imbalance of under 0.2 electron followed the gradient poorly.", "At Sr1, Sr2, Sr3, Sr4, Sr5, Sr6, Sr7, Sr8, Sr9, Sr10, Sr11, Sr12, Sr13, Sr14, Sr15, Sr16, Sr17, Sr18, Sr19, Sr20, Ta2, Ta3, Ta5, Ta6, Ta7 and Ta8, a coarser mesh of k-points may change the gradient by up to a quarter, or by 0.04 × 10²¹ V/m² where it is small.", "Where the asymmetry is near 1, Vzz's sign and axis say little.", "The remaining notes are on the crystal's structure and ground state.", "The crystal's relaxation moved far from the starting structure.", "The magnetic order is undecided, since the lowest states are too close to rank with confidence.", "The ground state's Fermi level lies about 0.6 eV above a gap of about 3.6 eV, with 2 electrons between them for every 67 atoms."]}, "run_times": {"this_property": ["r²SCAN single point with electric field gradients, 2 runs (67 atoms): 3.4 min (56 k-points) and 9.2 min (126 k-points) on 16 vCPUs (AMD EPYC).", "r²SCAN single point (67 atoms, 162 k-points): 16 min on 16 vCPUs (AMD EPYC).", "Together these used 7.6 vCPU-hours."]}}